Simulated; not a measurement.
{"formula": "La2ZnSi", "space_group": "Imm2", "property": "Bader charges", "method": {"name": "r²SCAN, with Bader's analysis of the density", "program": "our DFT code", "known_error": "In our tests on over 100 crystals, our DFT code's and VASP's mean charges of an element differed by 0.01 e in the median, and by about 0.3 e at most, in perchlorates, where our DFT code's match a calculation with all the electrons."}, "notes": ["A Bader charge is not an oxidation state: in a salt it's usually smaller, and in an alloy it also counts how the atoms share the space.", "Our own script averages the atoms' charges, and gives any maximum of the density on a bond between two like atoms of a non-metal or metalloid to those atoms.", "Electrons between the atoms, as in an electride, count as an atom's unless the density has a maximum there."], "values": {"mean_charges_e": {"La": 1.09, "Zn": -0.84, "Si": -1.34}, "mean_basin_volumes_Å3": {"La": 24.8, "Zn": 22.8, "Si": 27.3}}, "structure": {"cell": {"a": 3.987, "b": 4.725, "c": 10.571}, "sites": [["La", "2a", 0, 0, 0], ["La", "2b", 0, 0.5, 0.2175], ["Zn", "2a", 0, 0, 0.4305], ["Si", "2b", 0, 0.5, 0.7852]], "relaxed_in": "r²SCAN", "starting_structure": "a calculated one from the Alexandria database"}, "ground_state": {"method": "r²SCAN", "program": "our DFT code", "energy_above_hull_meV_per_atom": 61, "magnetic_order": "none"}, "notes_on_the_results": {"notes": ["The remaining notes are on the crystal's structure and ground state.", "Another structure of this formula, one from Alexandria in space group P2_1/m, lies 47 meV per atom below the crystal."]}, "run_times": {"this_property": ["Our DFT code, r²SCAN single point with Bader charges (4 atoms, 2,352 k-points): 36 s on 4 vCPUs (Intel Xeon)."]}}